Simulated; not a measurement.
{"material": "amorphous Ta₇₆Ba₁₅Ge₉ oxide", "nominal_atomic_percent": {"Ba": 4.64, "Ge": 2.79, "O": 69.04, "Ta": 23.53}, "how_its_cells_were_made": "The learned potential PET-MAD-S 1.6 cooled 6 melts of about 102 atoms (starting temperature 4200 to 4500 K) at 93 to 98 K/ps, with its pressure corrected to DFT's, to 45% of their starting temperature, and then to 300 K in a few ps. VASP, in r²SCAN+rVV10 without spin, then relaxed each glass's atoms and volume at 0 K. Springs kept the hot anions from pairing. So fast a quench leaves more disorder than a real glass has, and the composition may really crystallise or unmix.", "cell": "Number 6 of 6. One cell's values scatter about the glass's.", "atoms_in_the_cell": {"Ba": 4, "Ge": 3, "O": 70, "Ta": 24}, "structure": {"method": "A learned potential's quench, last relaxed in r²SCAN+rVV10 by our DFT code.", "cubic_cell_side_angstrom": 11.228, "positions_angstrom": {"Ba": [[1.18, 9.76, 8.62], [3.88, 6.0, 2.64], [9.95, 10.85, 4.11], [2.2, 2.84, 6.24]], "Ge": [[9.63, 9.2, 11.13], [4.71, 0.65, 6.05], [7.11, 4.03, 2.49]], "O": [[10.05, 10.86, 0.24], [3.69, 8.67, 4.69], [6.34, 10.33, 3.46], [9.87, 9.07, 9.39], [0.68, 2.95, 8.53], [2.7, 8.32, 1.64], [1.53, 2.27, 0.98], [1.53, 1.08, 9.92], [8.67, 3.91, 9.48], [9.54, 1.36, 7.62], [6.83, 5.58, 11.18], [9.75, 6.03, 0.08], [5.95, 10.78, 6.61], [4.15, 6.13, 11.1], [1.01, 4.44, 10.54], [5.64, 4.07, 1.53], [1.14, 6.15, 1.31], [7.53, 0.69, 10.9], [8.08, 8.84, 0.54], [10.18, 1.95, 10.5], [7.85, 0.75, 5.18], [9.97, 5.94, 5.05], [1.67, 9.21, 6.06], [3.07, 0.2, 5.61], [11.02, 8.29, 0.57], [1.68, 7.31, 9.95], [10.0, 4.21, 7.18], [8.07, 5.52, 2.63], [0.86, 9.47, 3.41], [5.64, 4.75, 9.09], [3.3, 10.67, 2.81], [3.7, 0.66, 0.23], [3.44, 3.68, 0.12], [9.15, 10.1, 6.62], [1.65, 6.88, 3.75], [5.56, 2.53, 10.23], [5.87, 4.68, 3.93], [0.9, 1.47, 4.11], [10.63, 3.97, 3.02], [5.2, 1.49, 4.61], [4.34, 1.67, 7.4], [6.9, 1.92, 7.71], [0.8, 4.9, 5.66], [1.42, 10.55, 0.79], [5.29, 10.99, 9.46], [3.23, 9.25, 10.43], [8.28, 0.43, 2.28], [7.57, 10.31, 8.53], [5.84, 1.34, 1.74], [3.33, 3.39, 8.76], [8.15, 3.21, 1.12], [8.2, 7.05, 9.01], [10.59, 1.49, 1.84], [1.89, 4.1, 3.39], [5.41, 10.03, 0.88], [7.52, 2.74, 3.57], [3.9, 9.18, 7.49], [6.86, 4.36, 6.87], [6.83, 8.32, 7.25], [8.4, 8.58, 3.28], [3.62, 6.79, 8.14], [7.32, 6.6, 5.14], [9.88, 7.59, 6.89], [10.52, 6.94, 2.96], [10.82, 5.98, 8.89], [5.91, 7.65, 2.33], [4.28, 6.49, 5.59], [4.52, 4.04, 6.38], [1.38, 6.9, 6.96], [5.47, 8.19, 9.6]], "Ta": [[7.89, 0.43, 7.02], [5.67, 9.52, 8.29], [0.92, 7.95, 2.18], [5.17, 4.39, 10.93], [0.45, 0.8, 0.25], [3.7, 7.45, 9.87], [3.05, 7.72, 6.45], [3.41, 10.15, 0.96], [8.66, 6.79, 3.83], [2.16, 2.99, 10.08], [5.49, 3.28, 7.84], [10.04, 2.91, 8.54], [5.59, 0.81, 11.03], [0.77, 2.68, 2.75], [2.49, 10.0, 4.45], [8.61, 8.65, 7.85], [0.39, 6.17, 10.75], [5.87, 5.37, 5.62], [0.37, 5.44, 3.9], [6.81, 9.13, 2.06], [6.63, 1.03, 3.41], [8.33, 5.63, 10.16], [10.89, 5.97, 6.98], [8.8, 1.53, 0.77]]}}, "density": {"method": "The volume that VASP's r²SCAN+rVV10 gave after the learned potential's quench.", "known_error": "It was 4% from the measured density (root mean square) in 45 oxide glasses and dense films.", "g_per_cm3": 7.31}, "thermal_conductivity": {"method": "Calculated by the harmonic theory of Allen and Feldman, in r²SCAN+rVV10 without spin, by our plane-wave PAW DFT code. That relaxed the cell's atoms again at its volume, to 0.003 eV/Å, and found its force constants by perturbation theory, at 500 eV and Γ. They were interpolated to 4×4×4 wavevectors, with the long-ranged forces of the Born charges. A mode's diffusivity sums its couplings to the others by the heat flux, and we gave that sum's delta function a Gaussian's standard deviation of 1.1 meV, which is four spacings of the lower half of the modes. The modes have Bose–Einstein statistics, and the structure is frozen at every temperature. Anharmonicity, the long free paths of sound waves, any electrons' heat and a film's interfaces are left out.", "known_error": "It usually reads low, and it failed its check on films. For about 55 bulk oxide glasses at room temperature, it gave a median 0.8 of the measured value, and 0.65 to 1.1 for eight in ten. About a quarter of those were measured as diffusivities, which we multiplied by our own heat capacities. For 19 oxide and nitride films the median was 0.8 too, but that range was 0.5 to 1.6, and it predicted the changes between one laboratory's films no better than assuming none. In–Zn and In–Ga–Zn oxides read 0.45 to 0.75, and no oxide of Hf or Zr could be checked. Other temperatures are nearly unchecked, and the cold values can be much lower still, as Si₃N₄'s was at 100 K.", "at_300_k_w_per_m_k": 0.638, "along_x_y_and_z_at_300_k_w_per_m_k": [0.639, 0.652, 0.624], "by_temperature_w_per_m_k": {"100 K": 0.341, "150 K": 0.451, "200 K": 0.533, "250 K": 0.593, "300 K": 0.638, "400 K": 0.698, "500 K": 0.733, "600 K": 0.754}}, "dielectric_response": {"method": "Perturbation theory in r²SCAN+rVV10 by our DFT code, on a shifted 2×2×2 mesh, with the ions' part from the harmonic modes at Γ. One soft mode can dominate that part in a cell.", "known_error": "These weren't themselves checked against measurements. In 356 oxide cells both constants were a median 2% above those of a method in VASP, whose static constant erred by about 25% against measured oxides. That one was 1.6 to 1.8 times too high for five of nine films with much La or Zr, and only 0.4 to 0.6 of the four highest measured constants, those of Nb₂O₅, SrTa₂O₆, LaLuO₃ and a bismuth borate.", "electronic_dielectric_constant": 4.13, "static_dielectric_constant": 18.5, "mean_born_charges_e": {"Ba": 2.91, "Ge": 4.1, "O": -2.4, "Ta": 6.01}}, "run_times": ["r²SCAN+rVV10 relaxation, perturbation theory with a field and Allen–Feldman sums in our DFT code (101 atoms): 513 s on 16 vCPUs (AMD EPYC)."]}